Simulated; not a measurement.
{"formula": "Na6Hf2O7", "space_group": "P-1", "property": "band gap", "method": {"name": "HSE06, without phonons or spin–orbit coupling, but for the values that name the coupling", "program": "dft", "known_error": "In our tests on crystals other than halides to which it gave 4 to 6 eV, HSE06 missed 14 measured band gaps by 0.4 eV on average, nearly always too narrow, and 28 edges of absorption by as much, either way."}, "notes": ["The change that spin–orbit coupling makes to the gap is from HSE06 made self-consistent with it.", "Coordinates of k are in the reciprocal axes of the conventional cell."], "values": {"band_gap_eV": 4.5, "gap_type": "indirect, but nearly direct", "valence_top_at": "zone-boundary point k = (0, 0.5, −0.5)", "conduction_bottom_at": "Γ", "least_direct_gap_eV": 4.53, "least_direct_gap_at": "Γ", "band_gap_with_spin_orbit_eV": 4.5, "least_direct_gap_with_spin_orbit_eV": 4.52}, "structure": {"cell": {"a": 5.571, "b": 5.673, "c": 6.534, "alpha": 87.37, "beta": 73.78, "gamma": 77.11}, "sites": [["Na", "2i", 0.2493, 0.5881, 0.4376], ["Na", "2i", 0.2779, 0.1184, 0.1754], ["Na", "2i", 0.2998, 0.1521, 0.685], ["Hf", "2i", 0.2417, 0.6446, 0.9312], ["O", "1a", 0, 0, 0], ["O", "2i", 0.004, 0.5045, 0.7887], ["O", "2i", 0.4432, 0.7559, 0.6545], ["O", "2i", 0.4813, 0.7022, 0.1111]], "relaxed_in": "r²SCAN", "starting_structure": "a calculated one from the Open Quantum Materials Database"}, "ground_state": {"method": "r²SCAN", "program": "dft", "energy_above_hull_meV_per_atom": 12, "band_gap_eV": 3.45, "band_gap_with_spin_orbit_eV": 3.45, "magnetic_order": "none"}, "run_times": {"this_property": ["HSE06 single point with band energies, 2 runs (15 atoms): 8 s (18 k-points, bands at 1 k-point) and 23 s (36 k-points, bands at 7 k-points) on 16 vCPUs (AMD EPYC).", "HSE06+SOC single point with band energies (15 atoms, 18 k-points, bands at 1 k-point): 69 s on 16 vCPUs (AMD EPYC).", "Together these used 27 vCPU-minutes."]}}